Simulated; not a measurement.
{"property": "core-level binding energies and their shifts (XPS)", "surface": "bare Cu(111)", "species": "LaCp3 (tris(cyclopentadienyl)lanthanum), after a reaction on the surface. It is split into C10H10La (bonded to the surface's Cu) and C5H5 (bonded to the surface's Cu). Within the adsorbate 5 La–C bonds opened.", "structure_from": "r²SCAN+rVV10 in our DFT code relaxed it, after a search with a learned potential. That search was for the whole adsorbate and met this product on the way, so other products may lie lower, and the barrier to it wasn't calculated. In that functional it lies at -1.51 eV from the clean slab and the free adsorbate.", "series": ["Core levels of the products of the adsorption of the compounds MCp3 on bare Cu(111), changing the central atom M", "Core levels of the products of the adsorption of LaCp3 on the metals, nitrides and oxides that meet in selective deposition, changing the surface"], "slab": "The slab was cut from the bulk crystal, with 4 atomic layers. The lowest 2 are held at the bulk's places. Here its cell has 64 Cu, La, 15 C and 15 H in all, on 0.88 nm², which makes 1.14 of the added species per nm².", "definition": "A binding energy is the energy that takes one electron out of that atom's core shell, with the other electrons relaxed and the nuclei held, as in the main line of an X-ray photoelectron spectrum (XPS). It counts from the Fermi level. For a shift from a gas, the clean face's work function is added. A shift is this line less the other, so that a positive one is a higher binding energy. Its initial-state part is the change in the depth of the shell's Kohn–Sham level without a hole, and its final-state part is the rest, which is negative where the hole is better screened. Satellites, multiplets and vibrations are left out.", "method": "Plane-wave PAW DFT in VASP 6.6.1, in r²SCAN, RPBE and PBEsol, all on that one structure, with a cutoff of 450 eV, real-space projectors, Gaussian smearing of 0.15 eV, a shifted 4×4 mesh, and the Coulomb kernel cut off across the vacuum. The PAW files are Cu, La, C and H. Each energy is the difference of two self-consistent total energies, with and without the hole (ΔSCF). The hole is spherical and has no spin, and the rest of the core is frozen. The runs have no spin. The electron goes to the Fermi level. Our own classical correction, for a charge and its mirror image with the calculated dipole, takes out the repulsion of the hole's periodic images. Charges are Bader's, from critic2, and count the hole's own. They're only a rough guide to a shift, since a hole makes its atom's basin swell, and the border between two atoms of one element moves easily. So a species' gain of Bader electrons overstates what the hole draws from the slab, most of all where its atom is bonded to the surface. A bond here is a distance within about 0.4 Å of the sum of two covalent radii.", "scale": "The calculation gives only differences, so each functional is made to match one measured line of each element, which no shift depends on: C 1s at 290.84 eV in CH4 gas (as given by Wang and Chong, 2025); Cu 2p3/2 at 932.7 eV from the Fermi level in copper (as given by the X-Ray Data Booklet).", "known_errors": "Our lab check was on faces of metals, clean and with atoms or small molecules. r²SCAN missed 19 measured shifts of the substrate's own top atoms by 0.07 eV on average, or 20% of their mean size (RPBE by 0.06 eV and PBEsol by 0.06 eV), and by 0.1 at most, and had the right sign in 15 of the 15 of 0.2 eV or more. It missed 34 binding energies by 0.20 eV on average, or 0.05% (RPBE by 0.26 eV and PBEsol by 0.27 eV), and by 0.7 at most. In a change of those from one species or surface to another it missed by 0.29 eV, or 23% of the changes' mean size. That met our own marks. It had no case like this one, with such a species on this sort of substrate, so these values' errors may be larger. On the molecules by which we chose the PAW files, r²SCAN's shifts differed on average from those of all-electron PySCF, whose whole core relaxes, by 0.05 eV for C (1%; 10 molecules; 0.03 eV in the final-state part alone) and 0.09 eV for Cu (16%; 3 molecules; 0.10 eV in the final-state part alone). In tests on Al, Cu or Ru, a line moved by 0.02 eV on average and 0.07 at most with the holes twice as far apart, at the same coverage (6 holes, in PBEsol); by 0.01 eV on average and 0.02 at most with a finer k-mesh (6 holes, in PBEsol); by 0.04 eV on average and 0.14 at most with a cutoff of 600 eV and exact projectors (6 holes, in r²SCAN). At the top of a tall species the holes' distance moved one by 0.11 eV. No thicker slab of a metal was tested. No shift of a surface species from a free molecule was checked against measurements, and such a one also has the error of the face's vacuum level. The lines are for this coverage, and include the field of the species in the other cells. In three PBEsol tests outside metals, a quarter of the coverage moved a line by 0.14 to 0.37 eV, or 14 to 27% of the species' change to the vacuum level. A line also depends on its structure: bonds 0.02 Å shorter moved one molecule's Hf 4f by 0.22 eV.", "not_calculated": "La's line, which charge transfer splits in two.", "substrate": {"about": "Its own lines are of a hole in a supercell of 64 atoms of the bulk crystal, at the slab's calculated lattice. The scales' crystals have lattices of their own, so even a pure metal's line can differ a little from the one that sets its scale.", "binding_energy_eV": {"Cu 2p3/2": {"r²SCAN": 932.8, "RPBE": 932.81, "PBEsol": 932.81}}, "clean_face's_work_function_eV": {"r²SCAN": 4.85, "RPBE": 4.61, "PBEsol": 4.92}, "work_function_with_the_species_in_r²SCAN_eV": 3.7}, "lines": [{"line": "C 1s", "atom": "C1", "which_is": "C in C5H5, bonded to H and 2 C, and to Cu of the surface", "atoms_like_it_with_itself": 5, "bond_lengths_ang": {"H": [1.09], "C": [1.43, 1.44], "surface Cu": [2.18]}, "height_over_the_clean_face's_outermost_heavy_atom_ang": 2.2, "binding_energy_eV": {"r²SCAN": 284.28, "RPBE": 284.26, "PBEsol": 284.32}, "shifts": [{"from": "free LaCp3's C bonded to H, 2 C and La", "eV": {"r²SCAN": -0.5, "RPBE": -0.66, "PBEsol": -0.49}, "initial-state_part_in_r²SCAN_eV": 1.93, "final-state_part_in_r²SCAN_eV": -2.43}], "in_r²SCAN": {"bader_charge_without_and_with_the_hole_e": [-0.12, -1.24], "species'_gain_of_bader_electrons_with_the_hole": 0.7, "range_of_the_like_atoms'_initial-state_shifts_from_this_one_eV": [-0.09, 0.1], "correction_for_the_hole's_images_already_included_eV": -0.01}}, {"line": "C 1s", "atom": "C2", "which_is": "C in C10H10La, bonded to H, 2 C and La", "atoms_like_it_with_itself": 10, "bond_lengths_ang": {"H": [1.08], "C": [1.41, 1.42], "La": [2.79]}, "height_over_the_clean_face's_outermost_heavy_atom_ang": 4.5, "doubt": "The hole draws much of an electron from the slab, although it lies over 4 Å above the surface. That state may be weak in a spectrum, whose main line would then lie higher.", "binding_energy_eV": {"r²SCAN": 284.64, "RPBE": 284.6, "PBEsol": 284.64}, "shifts": [{"from": "free LaCp3's C bonded to H, 2 C and La", "eV": {"r²SCAN": -0.14, "RPBE": -0.33, "PBEsol": -0.18}, "initial-state_part_in_r²SCAN_eV": 1.37, "final-state_part_in_r²SCAN_eV": -1.51}], "in_r²SCAN": {"bader_charge_without_and_with_the_hole_e": [-0.18, -1.29], "species'_gain_of_bader_electrons_with_the_hole": 0.68, "range_of_the_like_atoms'_initial-state_shifts_from_this_one_eV": [-0.08, 0.04], "correction_for_the_hole's_images_already_included_eV": -0.09}}, {"line": "Cu 2p3/2", "atom": "Cu3", "which_is": "surface Cu bonded to 9 Cu, and to 2 C of the species", "atoms_like_it_with_itself": 2, "bond_lengths_ang": {"Cu": "2.50 to 2.62", "species C": [2.3, 2.38]}, "height_over_the_clean_face's_outermost_heavy_atom_ang": 0.1, "binding_energy_eV": {"r²SCAN": 932.72, "RPBE": 932.72, "PBEsol": 932.72}, "shifts": [{"from": "the substrate's own line", "eV": {"r²SCAN": -0.08, "RPBE": -0.09, "PBEsol": -0.09}, "initial-state_part_in_r²SCAN_eV": -0.14, "final-state_part_in_r²SCAN_eV": 0.06}], "in_r²SCAN": {"bader_charge_without_and_with_the_hole_e": [0.11, 0.61], "correction_for_the_hole's_images_already_included_eV": 0.0}}, {"line": "Cu 2p3/2", "atom": "Cu4", "which_is": "surface Cu bonded to 9 Cu, and to La of the species", "atoms_like_it_with_itself": 4, "bond_lengths_ang": {"Cu": "2.49 to 2.53", "species La": [3.52]}, "height_over_the_clean_face's_outermost_heavy_atom_ang": 0.0, "binding_energy_eV": {"r²SCAN": 932.64, "RPBE": 932.63, "PBEsol": 932.62}, "shifts": [{"from": "the substrate's own line", "eV": {"r²SCAN": -0.17, "RPBE": -0.18, "PBEsol": -0.19}, "initial-state_part_in_r²SCAN_eV": -0.22, "final-state_part_in_r²SCAN_eV": 0.05}], "in_r²SCAN": {"bader_charge_without_and_with_the_hole_e": [-0.06, 0.42], "range_of_the_like_atoms'_initial-state_shifts_from_this_one_eV": [-0.01, 0.37], "correction_for_the_hole's_images_already_included_eV": 0.0}}, {"line": "Cu 2p3/2", "atom": "Cu5", "which_is": "surface Cu bonded to 9 Cu, and to C of the species", "atoms_like_it_with_itself": 1, "bond_lengths_ang": {"Cu": "2.49 to 2.62", "species C": [2.18]}, "height_over_the_clean_face's_outermost_heavy_atom_ang": 0.1, "binding_energy_eV": {"r²SCAN": 932.75, "RPBE": 932.75, "PBEsol": 932.75}, "shifts": [{"from": "the substrate's own line", "eV": {"r²SCAN": -0.05, "RPBE": -0.06, "PBEsol": -0.06}, "initial-state_part_in_r²SCAN_eV": -0.06, "final-state_part_in_r²SCAN_eV": 0.01}], "in_r²SCAN": {"bader_charge_without_and_with_the_hole_e": [0.11, 0.6], "correction_for_the_hole's_images_already_included_eV": 0.0}}], "agreement_of_the_functionals": {"shifts_whose_sign_they_agree_on": 3, "shifts_whose_sign_they_disagree_on": 0, "other_shifts_within_0.1_eV_of_zero_in_one_or_more": 2, "their_mean_span": "0.08 eV, or 43% of the shifts' mean size"}, "clean_face's_top_atoms'_binding_energies_in_r²SCAN_eV": ["Cu bonded to 9 Cu, 0.0 Å deep: 932.48", "Cu bonded to 12 Cu, 2.0 Å deep: 932.77"], "structure": {"about": "In Å, with z along the outward normal. The atoms with lines are numbered, and the rest of the species and the slab's nearest atoms follow.", "cell_ang": [[10.07, 0.0, 0.0], [-5.035, 8.721, 0.0], [0.0, 0.0, 23.0]], "atoms": ["C1 0.00 0.00 0.00", "C2 3.97 3.49 2.22", "Cu3 -1.30 -1.83 -2.13", "Cu4 3.77 2.56 -2.25", "Cu5 0.01 0.43 -2.14", "La 1.74 3.22 0.55", "C 0.34 5.42 1.63", "C 0.61 4.56 2.72", "C -0.18 3.40 2.56", "C -0.95 3.55 1.38", "C -0.63 4.80 0.81", "H 0.78 6.40 1.46", "H 1.29 4.76 3.53", "H -0.21 2.55 3.23", "H -1.68 2.85 0.99", "H -1.07 5.23 -0.08", "C 3.14 2.55 2.88", "C 3.15 1.35 2.13", "C 4.00 1.54 1.02", "C 4.51 2.86 1.08", "H 4.19 4.49 2.56", "H 2.60 2.71 3.81", "H 2.62 0.44 2.39", "H 4.25 0.80 0.27", "H 5.21 3.29 0.37", "C -0.66 -2.21 0.04", "C -1.13 -0.88 0.04", "C 1.18 -0.82 0.02", "C 0.78 -2.17 0.03", "H -1.25 -3.09 0.25", "H -2.15 -0.56 0.21", "H -0.08 1.04 0.31", "H 2.19 -0.47 0.17", "H 1.42 -3.02 0.25", "Cu 1.32 -1.83 -2.14", "Cu 0.02 4.73 -2.23", "Cu 2.54 0.40 -2.27", "Cu 1.27 2.57 -2.32", "Cu 5.03 4.72 -2.27", "Cu -1.25 2.58 -2.26", "Cu 2.50 4.72 -2.27", "Cu -3.80 -1.81 -2.26", "Cu 3.79 1.10 -4.29", "Cu 2.54 3.28 -4.32", "Cu 5.05 3.29 -4.29", "Cu 5.04 0.38 -2.27", "Cu 6.30 2.56 -2.26", "Cu -2.48 -1.09 -4.26", "Cu -1.23 1.09 -4.26", "Cu 0.01 -1.08 -4.18", "Cu -2.54 0.39 -2.27", "Cu 1.26 1.08 -4.28", "Cu -1.24 -3.24 -4.27", "Cu -2.50 4.71 -2.30", "Cu -6.26 -1.80 -2.29", "Cu 1.27 5.46 -4.29", "Cu 0.01 3.28 -4.30", "Cu -3.75 1.10 -4.29"]}, "run_times": ["the ground state of a slab in VASP, in PBEsol and then RPBE and then r²SCAN (95 atoms): 2,690 s on 16 vCPUs (AMD EPYC).", "a core hole of a slab in VASP, in PBEsol and then RPBE and then r²SCAN, 5 runs (95 atoms): 1,912 to 3,907 s each on 16 vCPUs (AMD EPYC, Intel Xeon)."]}